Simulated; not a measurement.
{"formula": "SrGeSe2", "space_group": "Pmc2_1", "property": "refractive index and optical absorption", "method": {"name": "r²SCAN+rVV10 by independent particles, moved to HSE06's gap, without excitons, local fields, phonons or spin–orbit coupling", "program": "dft", "known_error": "In our tests on 54 crystals with direct gaps over 1.2 eV, it missed the refractive index measured below the gap by 3% on average, while Abbe numbers were about a quarter too high, and absorption near the edge was often only half the measured."}, "notes": ["The onsets share the error of HSE06's gap. In our tests on 150 semiconductors to which it gave 1 to 4 eV, HSE06 missed the measured gap by 0.3 eV on average, and was up to about 1 eV too narrow in ionic ones.", "Coordinates of k are in the reciprocal axes of the conventional cell."], "caution": "Some of these results are doubtful; see the notes after them.", "values": {"refractive_index_at_long_wavelengths": 3.1, "electronic_permittivity": 9.63, "refractive_index_at_589_nm": 3.29, "refractive_index_at_589_nm_by_polarisation": {"along a": 3.82, "along b": 3.06, "along c": 3.06}, "birefringence_at_long_wavelengths": 0.679, "birefringence_at_589_nm": 0.76, "abbe_number": null, "onset_of_direct_absorption_at_1_per_μm_eV": 1.23, "onset_above_band_gap_eV": 0.06, "onset_of_direct_absorption_at_10_per_μm_eV": 1.72, "direct_absorption_at_589_nm_per_μm": 17, "efficiency_of_an_ideal_solar_cell_0.5_μm_thick_by_direct_absorption_percent": 30.8}, "structure": {"cell": {"a": 4.204, "b": 4.282, "c": 11.469}, "sites": [["Sr", "2a", 0, 0.2165, 0], ["Ge", "2b", 0.5, 0.3665, 0.2294], ["Se", "2a", 0, 0.2639, 0.718], ["Se", "2b", 0.5, 0.2851, 0.4377]], "relaxed_in": "r²SCAN+rVV10", "starting_structure": "a calculated one from the Open Quantum Materials Database"}, "ground_state": {"method": "r²SCAN+rVV10", "program": "dft", "energy_above_hull_meV_per_atom": 42, "magnetic_order": "none"}, "notes_on_the_results": {"notes": ["Every transition is moved up by 0.24 eV, which makes the least direct gap 1.21 eV, as in HSE06. The band gap in HSE06 is 1.17 eV, and without phonons nothing is absorbed between the two.", "The transition across r²SCAN+rVV10's least direct gap, at a point near k = (0.04, 0.5, 0), is allowed: its Kane energy 2|p|²/m is 2.36 eV, as a mean over polarisations (3.0 along a, 3.3 along b and 0.83 along c). That is summed over the 2 transitions within about 0.03 eV of the lowest.", "The polarisations' onsets lie close together: their spread, from where one reaches 1 per μm to where all do, is 0.05 eV.", "Up to 8 eV, the mean ε₂, smoothed, has peaks of 10 at 3.0 eV, 9.0 at 4.3 eV and 9.5 at 5.8 eV.", "Light of 589 nm lies above the direct gap, so the index there is the real part of a complex one, which we haven't tested and which can change fast with the wavelength. The mean index doesn't rise from 656 nm to 486, where it is 3.43 and 3.40, so it has no Abbe number.", "Sunlight (AM1.5G) offers 41.5 mA/cm² above the band gap of 1.17 eV, of which a film 500 nm thick on a mirror, with no reflection at its front, absorbs 38.3. With only the radiative loss of a perfect absorber with that gap, a film's efficiency would be 30.8%.", "Spin–orbit coupling, which is left out, narrows the band gap by 0.09 eV, and may move the onsets by as much.", "The remaining notes are on the crystal's structure and ground state.", "At its size, the gap in r²SCAN+rVV10 is typically 20 to 40% too narrow, by our tests, and can be under half the real one."]}, "run_times": {"this_property": ["HSE06 single point with band energies (8 atoms, 96 k-points, bands at 4 k-points): 35 s on 16 vCPUs (AMD EPYC).", "r²SCAN+rVV10 single point with independent-particle optics, 2 runs (8 atoms, 80 k-points): 30 s (1 k-point for the optics, 23 empty bands) and 4.2 min (48 empty bands) on 4 vCPUs (AMD EPYC).", "Together these used 28 vCPU-minutes."]}}